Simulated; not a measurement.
{"formula": "Ba2Mn(BO3)2", "space_group": "R-3m", "property": "electronic permittivity and Born charges", "method": {"name": "HSE06 perturbation theory, with the ions held, on the structure from r²SCAN+U (U = 1.7 eV on Mn), in its magnetic order and averaged over that order's domains", "program": "dft", "known_error": "In our tests of HSE06 on 15 magnetic insulators, beside four in which it gave no value or didn't finish, the electronic permittivity was typically 6% from the measured one, and no crystal's mean error was much over 10%, except in two compounds of Eu, whose values were 20 and 51% too high."}, "notes": ["The indices and the reflectance, at normal incidence, hold well below the gap and above the vibrations, and the polarisability is by Clausius and Mossotti's relation. A single permittivity is a mean over directions, and the single index and the reflectance follow from the mean electronic permittivity. The principal indices are listed lowest first, and the birefringence is their spread.", "Tensors have x along a and y in the plane of a and b, and a Born tensor is that of the atom at its site's listed position, with a row for each direction of the field.", "The structure's stability wasn't tested in HSE06.", "The remaining notes are on the crystal's structure and ground state.", "In our tests on oxides of divalent Mn or Ni, the gap in r²SCAN with a U was mostly too narrow, by up to 1.8 eV.", "r²SCAN+U can choose the wrong magnetic order, or give one to a crystal that really has none."], "values": {"electronic_permittivity": 3.33, "refractive_index": 1.82, "principal_refractive_indices": [1.745, 1.863, 1.863], "birefringence": 0.118, "reflectance_below_the_gap": 0.085, "electronic_polarisability_Å3_per_formula_unit": 14.9, "electronic_permittivity_tensor": [[3.47, 0, 0], [0, 3.47, 0], [0, 0, 3.04]], "born_charges_e": [{"site": "Ba", "mean": 2.78, "tensor": [[2.97, 0, 0], [0, 2.97, 0], [0, 0, 2.38]]}, {"site": "Mn", "mean": 2.5, "tensor": [[2.53, 0, 0], [0, 2.53, 0], [0, 0, 2.46]]}, {"site": "B", "mean": 2.06, "tensor": [[2.82, 0, 0], [0, 2.82, 0], [0, 0, 0.54]]}, {"site": "O", "mean": -2.03, "tensor": [[-2.57, 0.37, -0.09], [0.37, -2.14, 0.05], [-0.09, 0.05, -1.38]]}]}, "structure": {"cell": {"a": 5.419, "c": 16.797}, "sites": [["Ba", "6c", 0, 0, 0.2235], ["Mn", "3a", 0, 0, 0], ["B", "6c", 0, 0, 0.4133], ["O", "18h", 0.1476, 0.8524, 0.5871]], "relaxed_in": "r²SCAN+U (U = 1.7 eV on Mn)", "starting_structure": "a calculated one from the Open Quantum Materials Database"}, "ground_state": {"method": "r²SCAN+U", "program": "dft", "energy_above_hull_meV_per_atom": 0, "magnetic_order": "antiferromagnetic"}, "run_times": {"this_property": ["HSE06 single point (22 atoms, 12 k-points, spin-polarised): 27 s on 16 vCPUs (Intel Xeon).", "HSE06 DFPT permittivity and Born charges with their ground state (22 atoms, 12 k-points, further k-points of its own for the field's response, spin-polarised): 3.9 min on 16 vCPUs (Intel Xeon).", "Together these used 70 vCPU-minutes."]}}